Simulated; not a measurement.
{"formula": "Sr5ZrTi4O15", "space_group": "R-3m", "property": "Bader charges", "method": {"name": "r²SCAN, with Bader's analysis of the density", "program": "our DFT code", "known_error": "In our tests on over 100 crystals, our DFT code's and VASP's mean charges of an element differed by 0.01 e in the median, and by about 0.3 e at most, in perchlorates, where our DFT code's match a calculation with all the electrons."}, "notes": ["A Bader charge is not an oxidation state: in a salt it's usually smaller, and in an alloy it also counts how the atoms share the space.", "Our own script averages the atoms' charges, and gives any maximum of the density on a bond between two like atoms of a non-metal or metalloid to those atoms.", "The remaining notes are on the crystal's structure and ground state.", "The gap in r²SCAN is typically 20 to 30% too narrow, by our tests."], "caution": "The crystal's structure or ground state is in some doubt; see the notes after the results.", "structure": {"cell": {"a": 5.588, "c": 34.314}, "sites": [["Sr", "3a", 0, 0, 0], ["Sr", "6c", 0, 0, 0.2027], ["Sr", "6c", 0, 0, 0.3979], ["Zr", "3b", 0, 0, 0.5], ["Ti", "6c", 0, 0, 0.0983], ["Ti", "6c", 0, 0, 0.3004], ["O", "9e", 0.5, 0, 0], ["O", "18h", 0.1617, 0.8383, 0.1312], ["O", "18h", 0.1658, 0.8342, 0.7321]], "relaxed_in": "r²SCAN", "starting_structure": "a calculated one from the Materials Project"}, "values": {"mean_charges_e": {"Sr": 1.63, "Zr": 2.62, "Ti": 2.35, "O": -1.34}, "mean_basin_volumes_Å3": {"Sr": 15.9, "Zr": 9.5, "Ti": 6.7, "O": 12.9}}, "ground_state": {"method": "r²SCAN", "program": "our DFT code", "energy_above_hull_meV_per_atom": 15, "magnetic_order": "none"}, "notes_on_the_results": {"notes": ["The remaining notes are on the crystal's structure and ground state.", "Only estimates put some other structures of this formula higher, so one may still be lower. They rest partly on a stored DFT result in our DFT code's r²SCAN+rVV10, shifted by a fit to the scale of our DFT code's r²SCAN, and partly on a structure that a learned potential relaxed, and DFT didn't."]}, "run_times": {"this_property": ["Our DFT code, r²SCAN single point with Bader charges (25 atoms, 196 k-points): 12 s on 16 vCPUs (AMD EPYC)."]}}